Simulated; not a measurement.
{"subject": "Diffusion of one Ir adatom on Cu(110)", "series": ["Adatoms on Cu(110), in which the adatom changes", "Ir adatoms on metals' fcc (110) faces, in which the substrate's metal changes"], "substrate": "The cell has Cu₈₄ and one adatom, in 10.07 × 10.68 Å at 90°, and is 23.1 Å high. It was cut from the fcc crystal (a = 3.561 Å in r²SCAN+rVV10), with close-packed rows along x, and its lowest 36 atoms are held. The clean slab was relaxed in each semilocal method, also from one random shake, which found nothing lower by over 0.02 eV. No other reconstruction was tried, whatever the real face does.", "method": {"r²SCAN+rVV10": "Plane-wave PAW in the DFT code, with a cutoff of 570 eV (the middle of a smooth one), 3 × 3 k-points centred on Γ, Gaussian smearing of 0.15 eV extrapolated to zero, and a dipole correction. Spin is collinear, with a free moment. Each site and saddle is converged to 0.03 eV/Å on DFT's own forces, and each saddle's DFT curvature along its path is negative or nearly zero, unless a doubt says otherwise. Forces had an SCF tolerance of 1e-6 eV an atom, which is looser than the default. Each energy had the default, and the program's search for lower electronic states.", "PBEsol": "Converged in the same way at its own lattice constant (+0.1%), with a cutoff of 420 eV. Its points began at r²SCAN+rVV10's, and it had no search of its own for other sites or paths.", "RPBE": "Converged in the same way at its own lattice constant (+3.2%), with a cutoff of 420 eV. Its points began at r²SCAN+rVV10's, and it had no search of its own for other sites or paths.", "search": "The learned potential PET-MAD-S v1.6.0, corrected to this case's 18 r²SCAN+rVV10 points, proposed the structures. From 7 unlike places it found 1 site and traced 2 paths between sites, and 2 exchanges with one surface atom, of which DFT followed the lowest if it came within about 0.6 eV of the hops. Every energy here is DFT's, but which sites a saddle joins, and the stability of each point in other directions, rest on that corrected potential.", "left_out": "The energies have no zero-point or thermal part, and no spin–orbit coupling. The cell is neutral, and the surface has no defects but those named."}, "known_errors": ["Against 87 measured barriers on flat faces, mostly of metals, r²SCAN+rVV10's median error is 26% (0.08 eV), more often too high than too low, which misses our mark of 20%. Between cases that share an adatom or a substrate and differ by over 0.1 eV, it has the right order in 169 of 186 pairs, with a mean error of 47% of the mean difference. The measurements have errors too, and those of different laboratories sometimes differ severalfold. On the 67 that all three have, the median errors are 25% in r²SCAN+rVV10, 26% in PBEsol and 19% in RPBE.", "Against 26 measured adsorption energies of metal atoms, nearly all on metals, r²SCAN+rVV10's median error is 26% (0.53 eV; always guessing the measured median gives 15%), and it binds too strongly in 21. That misses our mark of 10%.", "A harder search from other starts, begun on another potential, was made for 24 random cases of this sort. It changed none of 31 barriers by over 0.03 eV, and 2 more had a value in only one of the searches. Rearranged structures are only met by chance, and it met one over 0.1 eV below the usual search's lowest in 1 of those cases. In one its lowest site was 1.6 eV (20%) higher.", "In 15 random cases on flat metals, two more layers with a finer k-mesh and more vacuum changed barriers by a mean of 0.01 eV (2% of their mean size) and at most 0.03 eV, and adsorption energies by a mean of 0.04 eV (1% or less of their mean size) and at most 0.14 eV. In 1 case the larger cell gave no barrier. In one more the two cells' lowest sites were unlike structures, 2.8 eV apart.", "In 11 random cases on flat metals, a wider cell changed barriers by a mean of 0.01 eV (3% of their mean size) and at most 0.07 eV, and adsorption energies by a mean of 0.04 eV (1% of their mean size) and at most 0.11 eV. In one more the two cells' lowest sites were unlike structures, 1.1 eV apart."], "meanings": "An adsorption energy is from the clean slab and the free atom, and is negative where the atom binds. A barrier for hopping is the highest saddle on the lowest route that was found from the adatom's lowest site to a copy of it, less that site's energy. A structure counts as rearranged, and not as a site, if an atom of the slab has left its place, or if the adatom lies over 2 Å below where it would touch the slab from above (by covalent radii). In an exchange the adatom takes a surface atom's place, and that atom becomes the adatom. Its barrier also counts from the lowest site.", "doubts": ["Some of these results are doubtful; see the notes after them."], "energies_eV": {"barrier for hopping, in the easiest direction": {"r²SCAN+rVV10": 0.527, "PBEsol": 0.537, "RPBE": 0.483}, "barrier for hopping, in any other direction": {"r²SCAN+rVV10": 2.423, "PBEsol": 2.604, "RPBE": 2.204}, "barrier for exchange with a surface atom": {"r²SCAN+rVV10": 0.266, "PBEsol": 0.277, "RPBE": 0.242}, "adsorption energy": {"r²SCAN+rVV10": -5.595, "PBEsol": -6.329, "RPBE": -4.793}, "adsorption energy in the rearranged structure": {"r²SCAN+rVV10": -6.23}}, "agreement_between_methods": ["The barrier for hopping spans 0.054 eV among these 3 methods, or 10% of their mean size.", "The adsorption energy spans 1.536 eV among these 3 methods, or 28% of their mean size.", "Of the easiest hop and exchange, exchange is lower in r²SCAN+rVV10, PBEsol and RPBE.", "They agree on the sign of each energy that more than one of them gives."], "rates_per_second": {"about": "At 25, 100, 250 and 400 °C, for crossing one copy of that saddle from the site that its barrier counts from, by transition-state theory with no tunnelling or recrossing. Every method takes r²SCAN+rVV10's prefactors, which treat the adatom alone, on a held slab, as a quantum harmonic oscillator. The prefactors haven't been checked against measurements, and an error of 0.1 eV in a barrier changes a rate 49-fold at 25 °C and 5.6-fold at 400 °C.", "hopping, in the easiest direction": {"prefactor": "2.1e12, 2.1e12, 2.1e12, 2.1e12 (from vibrations of 2.4, 3.6 and 4.1 THz at the site, and 4.0 and 4.2 THz across the saddle)", "r²SCAN+rVV10": "2.6e3, 1.6e5, 1.8e7, 2.4e8", "PBEsol": "1.8e3, 1.2e5, 1.4e7, 2.0e8", "RPBE": "1.4e4, 6.3e5, 4.7e7, 5.1e8", "fastest_over_slowest": "8.2, 5.4, 3.3, 2.5"}, "hopping, in any other direction": {"prefactor": "4.0e12, 3.9e12, 3.9e12, 3.9e12 (from vibrations of 2.4, 3.6 and 4.1 THz at the site, and 2.6 and 3.5 THz across the saddle)", "r²SCAN+rVV10": "4.4e-29, 7.4e-21, 1.8e-11, 2.8e-6", "PBEsol": "3.8e-32, 2.7e-23, 3.2e-13, 1.3e-7", "RPBE": "2.2e-25, 6.7e-18, 2.3e-9, 1.2e-4", "fastest_over_slowest": "5.8e6, 2.5e5, 7.1e3, 9.9e2"}, "exchange with a surface atom": {"prefactor": "2.1e12, 2.1e12, 2.1e12, 2.1e12 (assumed to be that for hopping in the easiest direction, so these rates may be tenfold off or more)", "r²SCAN+rVV10": "6.7e7, 5.4e8, 5.8e9, 2.1e10", "PBEsol": "4.4e7, 3.8e8, 4.5e9, 1.8e10", "RPBE": "1.7e8, 1.1e9, 9.8e9, 3.2e10", "fastest_over_slowest": "3.9, 3, 2.2, 1.8"}}, "routes_in_r²SCAN+rVV10": {"barrier for hopping, in the easiest direction": "The route runs along the close-packed rows. On the corrected potential the route has 1 move, of 2.5 Å, and advances by (2.5, 0.0) Å.", "barrier for hopping, in any other direction": "The route runs across the close-packed rows. On the corrected potential the route has 1 move, of 3.6 Å, and advances by (0.0, 3.6) Å.", "barrier for exchange with a surface atom": "On the corrected potential the Cu atom that is pushed out ends 4.4 Å from where the adatom was, across the close-packed rows."}, "sites_and_saddles_in_r²SCAN+rVV10": {"lowest site": {"place": "a hollow of the trough", "nearest_neighbours_A": "1 Cu at 2.41, 4 Cu at 2.46", "height_over_the_clean_slab's_outermost_atom_A": 1.15, "most_displaced_atom_of_the_slab": "Cu, by 0.12 Å", "adatom's_Bader_charge_e": -0.56, "adatom's_Hirshfeld_moment_muB": 0.0, "change_in_the_work_function_eV": 0.05, "atoms_around_the_adatom_A": "Ir 0.00 0.00 0.00; Cu 0.00 0.00 -2.41; Cu 1.27 -1.80 -1.10; Cu -1.27 -1.80 -1.10; Cu 1.27 1.80 -1.10; Cu -1.27 1.80 -1.10; Cu 2.52 0.00 -2.26; Cu -2.52 0.00 -2.26"}, "saddle of the hop in the easiest direction": {"energy_over_the_lowest_site_eV": 0.527, "place": "a long bridge, in the trough", "nearest_neighbours_A": "2 Cu at 2.35, 2 Cu at 2.50", "height_over_the_clean_slab's_outermost_atom_A": 1.04, "most_displaced_atom_of_the_slab": "Cu, by 0.33 Å", "adatom's_Bader_charge_e": -0.57, "adatom's_Hirshfeld_moment_muB": 0.0, "change_in_the_work_function_eV": 0.05, "adatom's_rough_share_of_the_motion_along_the_path": 0.77, "atoms_around_the_adatom_A": "Ir 0.00 0.00 0.00; Cu 0.00 2.11 -1.04; Cu 0.00 -2.11 -1.04; Cu 1.22 0.00 -2.18; Cu -1.22 0.00 -2.18; Cu 2.44 -1.73 -0.96; Cu -2.44 -1.73 -0.96; Cu -2.44 1.73 -0.96; Cu 2.44 1.73 -0.96; Cu 0.00 -1.81 -3.49; Cu 0.00 1.81 -3.49"}, "saddle of the hop in another direction": {"energy_over_the_lowest_site_eV": 2.423, "place": "a short bridge, on a row", "nearest_neighbours_A": "2 Cu at 2.35", "height_over_the_clean_slab's_outermost_atom_A": 1.94, "most_displaced_atom_of_the_slab": "Cu, by 0.10 Å", "adatom's_Bader_charge_e": -0.31, "adatom's_Hirshfeld_moment_muB": 1.82, "cell's_moment_muB": 2.04, "change_in_the_work_function_eV": 0.04, "adatom's_rough_share_of_the_motion_along_the_path": 0.92, "atoms_around_the_adatom_A": "Ir 0.00 0.00 0.00; Cu -1.35 -0.01 -1.92; Cu 1.36 0.00 -1.92; Cu 0.00 1.76 -3.06; Cu 0.00 -1.76 -3.06; Cu 1.26 3.54 -1.93; Cu -1.26 -3.55 -1.93; Cu -1.26 3.55 -1.93; Cu 1.26 -3.55 -1.93; Cu -3.80 0.00 -1.94; Cu 3.80 0.00 -1.94"}, "saddle of the exchange": {"energy_over_the_lowest_site_eV": 0.266, "nearest_neighbours_A": "1 Cu at 2.37, 2 Cu at 2.43, 1 Cu at 2.50, 1 Cu at 2.57, 1 Cu at 2.75", "height_over_the_clean_slab's_outermost_atom_A": 0.88, "most_displaced_atom_of_the_slab": "Cu, by 0.93 Å, with its neighbours 1 Cu at 2.35, 1 Cu at 2.37, 1 Ir at 2.43, 1 Cu at 2.53, 1 Cu at 2.63, 1 Cu at 2.71 Å", "adatom's_Bader_charge_e": -0.59, "adatom's_Hirshfeld_moment_muB": 0.0, "change_in_the_work_function_eV": 0.14, "adatom's_rough_share_of_the_motion_along_the_path": 0.36, "atoms_around_the_adatom_A": "Ir 0.00 0.00 0.00; Cu 0.73 0.27 -2.24; Cu -0.59 -2.32 -0.41; Cu -0.61 2.20 -0.83; Cu 1.86 -1.45 -0.83; Cu -1.73 0.23 -1.88; Cu 1.86 1.87 -0.78; Cu -2.98 -1.58 -0.81; Cu -0.54 -1.56 -3.28; Cu -3.08 2.06 -0.85; Cu 3.25 0.24 -2.03; Cu -0.54 2.08 -3.31; Cu 0.75 -3.33 -2.08; Cu 1.99 -1.54 -3.33"}, "end of the exchange": {"nearest_neighbours_A": "1 Cu at 2.47, 1 Cu at 2.49, 1 Cu at 2.50, 2 Cu at 2.51, 1 Cu at 2.52, 1 Cu at 2.53, 1 Cu at 2.54", "height_over_the_clean_slab's_outermost_atom_A": 0.04, "most_displaced_atom_of_the_slab": "Cu, by 2.50 Å, with its neighbours 1 Cu at 2.38, 1 Cu at 2.44, 1 Cu at 2.46, 1 Cu at 2.47, 1 Ir at 2.47 Å", "place": "in the place of the atom that it pushed out", "adatom's_Bader_charge_e": -0.61, "adatom's_Hirshfeld_moment_muB": 0.0, "change_in_the_work_function_eV": 0.06, "atoms_around_the_adatom_A": "Ir 0.00 0.00 0.00; Cu -1.31 -1.78 1.11; Cu 1.27 -1.79 -1.17; Cu 0.00 0.03 -2.50; Cu -1.26 1.82 -1.17; Cu 2.51 0.02 0.01; Cu 1.27 1.83 -1.16; Cu -1.27 -1.79 -1.26; Cu -2.54 0.06 0.03; Cu 2.52 0.02 -2.46; Cu -2.53 0.03 -2.47; Cu -0.01 -3.56 0.01; Cu 0.00 3.60 -0.02"}}, "clean_surface": {"work_function_eV": {"r²SCAN+rVV10": 4.44, "PBEsol": 4.48, "RPBE": 4.18}, "top_layer's_d_band_centre_from_the_Fermi_level_eV": {"r²SCAN+rVV10": {"Cu": -2.43}}}, "free_atom": {"moment_muB": {"r²SCAN+rVV10": 3.0, "PBEsol": 3.0, "RPBE": 3.0}}, "notes_on_the_results": {"doubts": ["The search met a structure in which the atom has gone beneath the surface, or displaced or reacted with its atoms, and which is 0.64 eV lower in r²SCAN+rVV10. So any barriers are those of a metastable adatom. In r²SCAN+rVV10 that structure is the exchange's end."]}, "run_times": ["r²SCAN+rVV10 relaxation of a bulk metal in the DFT code (1 atoms): 8 s on 8 vCPUs (AMD EPYC).", "r²SCAN+rVV10 relaxation of a clean slab (84 atoms): 425 s on 16 vCPUs (AMD EPYC).", "search for sites and paths on the learned potential PET-MAD-S v1.6.0 (85 atoms): 365 s on 8 vCPUs (AMD EPYC).", "r²SCAN+rVV10 single points that steer the search in the DFT code, 4 runs (85 atoms): 332 to 821 s each on 16 vCPUs (AMD EPYC, Intel Xeon).", "search for sites and paths on the learned potential PET-MAD-S v1.6.0, corrected to the DFT points so far, 2 runs (85 atoms): 323 to 375 s each on 8 vCPUs (AMD EPYC).", "r²SCAN+rVV10 points that settle a minimum, and its search for lower states, in the DFT code, 2 runs (85 atoms): 847 to 1,348 s each on 16 vCPUs (AMD EPYC).", "r²SCAN+rVV10 points that settle a saddle, and its search for lower states, in the DFT code, 3 runs (85 atoms): 1,812 to 7,982 s each on 16 vCPUs (AMD EPYC, Intel Xeon).", "r²SCAN+rVV10 single point of a clean slab, with the search for lower states, in the DFT code (84 atoms): 1,693 s on 16 vCPUs (Intel Xeon).", "r²SCAN+rVV10 states of a free atom in the DFT code (1 atoms): 242 s on 8 vCPUs (AMD EPYC).", "r²SCAN+rVV10 single points for the adatom's vibrations in the DFT code, 3 runs (85 atoms): 495 to 6,786 s each on 16 vCPUs (Intel Xeon, Intel Xeon 6975P-C).", "PBEsol relaxation of a bulk metal in the DFT code (1 atoms): 7 s on 8 vCPUs (AMD EPYC).", "PBEsol relaxation of a clean slab, 2 runs (84 atoms): 30 to 245 s each on 16 vCPUs (AMD EPYC).", "PBEsol single point of a clean slab, with the search for lower states, in the DFT code (84 atoms): 241 s on 16 vCPUs (AMD EPYC).", "PBEsol states of a free atom in the DFT code (1 atoms): 30 s on 8 vCPUs (AMD EPYC).", "PBEsol points that settle a minimum, and its search for lower states, in the DFT code (85 atoms): 836 s on 16 vCPUs (Intel Xeon).", "PBEsol points that settle a saddle, and its search for lower states, in the DFT code, 3 runs (85 atoms): 403 to 1,570 s each on 16 vCPUs (AMD EPYC, Intel Xeon).", "RPBE relaxation of a bulk metal in the DFT code (1 atoms): 6 s on 8 vCPUs (AMD EPYC).", "RPBE relaxation of a clean slab, 2 runs (84 atoms): 29 to 254 s each on 16 vCPUs (AMD EPYC).", "RPBE single point of a clean slab, with the search for lower states, in the DFT code (84 atoms): 245 s on 16 vCPUs (AMD EPYC).", "RPBE states of a free atom in the DFT code (1 atoms): 49 s on 8 vCPUs (AMD EPYC).", "RPBE points that settle a minimum, and its search for lower states, in the DFT code (85 atoms): 377 s on 16 vCPUs (AMD EPYC 9R45).", "RPBE points that settle a saddle, and its search for lower states, in the DFT code, 3 runs (85 atoms): 608 to 738 s each on 16 vCPUs (AMD EPYC, Intel Xeon)."]}